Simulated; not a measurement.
{"formula": "Ba2Fe2AlF11", "space_group": "P3_2", "property": "band gap and magnetic moments under pressure", "method": {"name": "r²SCAN+U (U = 2.5 eV on Fe), from cells of slightly less and more volume with the shape and atoms relaxed, at 0 K", "program": "dft", "known_error": "In our tests of r²SCAN on nine mostly stiff crystals without moments, the gap's dE/d ln V was on average 1.0 eV from the measured one and its dE/dP 7 meV per GPa, though a soft crystal's error per GPa can be many times that, and those tests say nothing of a magnet's slopes."}, "notes": ["The remaining notes are on the crystal's structure and ground state.", "In our tests on five chlorides and bromides, the gap in r²SCAN with a U was up to 1.5 eV too narrow. We have tested no fluoride, whose gap may be several eV too narrow.", "r²SCAN+U can choose the wrong magnetic order, or give one to a crystal that really has none."], "caution": "Some of these results are doubtful; see the notes after them.", "structure": {"cell": {"a": 7.352, "c": 14.194}, "sites": [["Ba", "3a", 0.0085, 0.1377, 0], ["Ba", "3a", 0.1602, 0.5105, 0.5326], ["Fe", "3a", 0.0204, 0.6798, 0.1165], ["Fe", "3a", 0.439, 0.1385, 0.6095], ["Al", "3a", 0.4995, 0.1729, 0.1276], ["F", "3a", 0.0069, 0.7534, 0.9761], ["F", "3a", 0.0071, 0.6076, 0.2571], ["F", "3a", 0.0908, 0.421, 0.841], ["F", "3a", 0.1383, 0.0453, 0.8213], ["F", "3a", 0.1544, 0.3626, 0.3111], ["F", "3a", 0.1539, 0.5191, 0.0795], ["F", "3a", 0.296, 0.2385, 0.1409], ["F", "3a", 0.4118, 0.0711, 0.0152], ["F", "3a", 0.4131, 0.2709, 0.4639], ["F", "3a", 0.5498, 0.225, 0.7554], ["F", "3a", 0.5635, 0.2524, 0.2501]], "relaxed_in": "r²SCAN+U (U = 2.5 eV on Fe)", "starting_structure": "a calculated one from the Materials Project"}, "values": {"gap_slope_with_pressure_meV_per_GPa": -7.3, "gap_slope_with_log_volume_eV": 0.4, "least_direct_gap_slope_with_log_volume_eV": 0.39, "log_moment_slope_with_log_volume": 0.01, "hydrostatic_bulk_modulus_GPa": 54.6}, "ground_state": {"method": "r²SCAN+U", "program": "dft", "energy_above_hull_meV_per_atom": 27, "band_gap_eV": 3.26, "magnetic_order": "ferrimagnetic", "kind_of_order_is_decided_in_this_method": false}, "notes_on_the_results": {"notes": ["With 2% less and more volume (steps of 0.02 in ln V), and the shape and atoms relaxed, in the same magnetic order, the pressure changes by +1.17 and −1.02 GPa, which is a bulk modulus of 54.6 GPa. Each 1% of volume changes a by 0.16% and c by 0.68%.", "The r²SCAN+U gap changes by −10 meV when squeezed and by +6 meV when stretched, so dE/d ln V is 0.40 eV and dE/dP is −7.3 meV per GPa.", "The gap stays direct, so the least direct gap has nearly the same slope.", "The integral of the spin density's size, which is 0.50 μB per atom, changes by −0.02% when squeezed and by +0.02% when stretched, so d ln m/d ln V is 0.01. The net moment doesn't change.", "A slope of under 1 eV in the volume is within the method's error, so even its sign is unsure.", "The remaining notes are on the crystal's structure and ground state.", "The magnetic order is undecided, since the lowest states are too close to rank with confidence.", "The gap depends on the order: in r²SCAN+U and on the same k-points, another state, with opposed spins and no net moment, has a gap that is 0.09 eV wider."]}, "run_times": {"this_property": ["r²SCAN+U relaxation in a fixed cell, 9 runs (48 atoms, 75 k-points, spin-polarised): from 8.8 min (5 steps) to 32 min (7 steps) on 16 vCPUs, summing to 2.5 h.", "r²SCAN+U single point with band energies, 3 runs (48 atoms, 75 k-points, spin-polarised): from 5.0 min (bands at 37 k-points) to 6.3 min (bands at 38 k-points) on 16 vCPUs (Intel Xeon), summing to 16 min.", "Together these used 44 vCPU-hours."]}}